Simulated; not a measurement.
{"formula": "LuB2", "space_group": "P6/mmm", "property": "relaxed structure and ground state", "method": {"name": "r²SCAN", "program": "VASP 6.6.1", "in_general": "The crystal is relaxed with density functional theory in VASP, a plane-wave PAW code, using r²SCAN, a meta-GGA functional, with spin. DFT starts from a learned potential's guess (PET-MAD or PET-OMat) where that lies near the starting structure, and from the starting structure too where the guess goes far. A few collinear magnetic orders are tried wherever a moment survives, and the relaxation keeps the starting symmetry unless such an order lowers it. All this is at 0 K, for perfectly ordered crystals, without zero-point energy, spin–orbit coupling, a Hubbard U or long-range dispersion forces. VASP gives the energies, forces and stresses, and our own optimiser moves the atoms and the cell, with the stress corrected for the finite cutoff."}, "structure": {"cell": {"a": 3.236, "c": 3.703}, "sites": [["Lu", "1a", 0, 0, 0], ["B", "2d", "1/3", "2/3", 0.5]], "relaxed_in": "r²SCAN", "starting_structure": "a measured one from the Crystallography Open Database", "before_relaxation": {"space_group": "P6/mmm", "cell": {"a": 3.244, "c": 3.706}, "sites": [["Lu", "1a", 0, 0, 0], ["B", "2d", "1/3", "2/3", 0.5]]}}, "values": {"volume_Å3_per_atom": 11.19, "density_g_per_cm3": 9.72, "formation_energy_eV_per_atom": -0.753, "cohesive_energy_eV_per_atom": 6.3, "band_gap_eV": 0.0, "magnetic_order": "none"}, "measured": ["Measured at an unlisted temperature: a = 3.244 Å and c = 3.706 Å (High Temperatures-High Pressures 22, 453, 1990; COD 1510749). The relaxed volume is 0.6% smaller."], "notes_on_the_results": {"notes": ["Relaxed LuB₂: space group P6/mmm, 3 atoms in the primitive cell, 11.19 Å³ per atom, 9.72 g/cm³", "Neighbours: Lu has 12 B at 2.63 Å and 6 Lu at 3.24 Å. B has 3 B at 1.87 Å and 6 Lu at 2.63 Å.", "Formation energy: −0.753 eV per atom, from hcp Lu (space group P6_3/mmc, ferromagnetic in r²SCAN, unlike the real metal; the moments lower it by about 25 meV per atom) and α-rhombohedral B (space group R-3m).", "Cohesive energy: 6.30 eV per atom, from free atoms. The elements' own are Lu 4.31, B 6.16. These all leave out spin–orbit coupling, which usually lowers a free atom's energy more than a bound one's, and so would probably lower the crystal's cohesive energy.", "Magnetism: no moments. No lower state came from starting with parallel spins. The first, coarse run had moments, which died in the relaxation.", "Band gap (r²SCAN): none, so it is a metal. The density of states at the Fermi level, averaged over about 0.1 eV, is 0.26 per eV per atom."]}, "run_times": {"this_calculation": ["VASP, r²SCAN single point, 3 runs (3 atoms, light settings): from 37 s (900 k-points, spin-polarised) to 53 s (900 k-points) on 4 vCPUs (Intel Xeon), summing to 2.4 min.", "The learned potential PET-OMat, finite-difference Hessian to precondition DFT's relaxation, 3 runs (3 atoms): 8 to 10 s each on 4 vCPUs (AMD EPYC), summing to 27 s.", "VASP, r²SCAN relaxation, 2 runs (3 atoms, 648 k-points, spin-polarised, 2 steps): 2.8 to 3.0 min each on 4 vCPUs (Intel Xeon).", "VASP, r²SCAN relaxation (3 atoms, 4,335 k-points, 2 steps): 1.9 min on 16 vCPUs (AMD EPYC).", "VASP, r²SCAN single point with band energies (3 atoms, 1,584 k-points, bands at 248 k-points): 2.7 min on 4 vCPUs (Intel Xeon).", "Together these used 76 vCPU-minutes."]}}